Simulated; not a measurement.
{"formula": "C32H22F10N2O6", "space_group": "P-1", "property": "point defect", "of": {"defect": "F vacancy", "site": ["F", "2i", 0.4016, 0.0092, 0.6864]}, "method": {"name": "r²SCAN+rVV10 supercell at one k-point, searched from several starting structures in PBEsol, corrected for its size, and set against HSE06's band edges", "program": "VASP 6.6.1, with our DFT code for the band edges and the permittivity, and pydefect 0.10.1 for the correction", "known_error": "Seven anion vacancies' levels were 0.6 eV from measured ones on average; formation energies were 0.5 eV off for Schottky and Frenkel pairs, nearly all in halides, and a like calculation of neutral oxygen vacancies was 0.8 eV off."}, "notes": ["The remaining notes are on the crystal's structure and ground state.", "In a crystal of molecules, the gap in r²SCAN+rVV10 was typically 35 to 45% narrower than by G₀W₀ in our tests."], "caution": "Some of these results are doubtful; see the notes after them.", "structure": {"cell": {"a": 6.754, "b": 8.223, "c": 13.273, "alpha": 91.39, "beta": 106.18, "gamma": 90.93}, "sites": [["C", "2i", 0.0173, 0.0225, 0.058], ["C", "2i", 0.1556, 0.247, 0.1858], ["C", "2i", 0.1639, 0.1621, 0.2767], ["C", "2i", 0.2057, 0.4133, 0.1925], ["C", "2i", 0.2201, 0.2439, 0.374], ["C", "2i", 0.2364, 0.1508, 0.4716], ["C", "2i", 0.2378, 0.4296, 0.8673], ["C", "2i", 0.2594, 0.4963, 0.2893], ["C", "2i", 0.2653, 0.4104, 0.3795], ["C", "2i", 0.2574, 0.5908, 0.71], ["C", "2i", 0.2859, 0.5798, 0.8182], ["C", "2i", 0.3129, 0.6747, 0.296], ["C", "2i", 0.2942, 0.7344, 0.6652], ["C", "2i", 0.3547, 0.7216, 0.8796], ["C", "2i", 0.3646, 0.8714, 0.7282], ["C", "2i", 0.3961, 0.8647, 0.8357], ["H", "2i", 0.1226, 0.2407, 0.0254], ["H", "2i", 0.1276, 0.0334, 0.272], ["H", "2i", 0.1474, 0.0365, 0.4544], ["H", "2i", 0.184, 0.2215, 0.5295], ["H", "2i", 0.1988, 0.4778, 0.1215], ["H", "2i", 0.1786, 0.207, 0.8428], ["H", "2i", 0.2481, 0.7323, 0.2212], ["H", "2i", 0.2567, 0.7367, 0.356], ["H", "2i", 0.3041, 0.4747, 0.4552], ["H", "2i", 0.3969, 0.1208, 0.5085], ["H", "2i", 0.48, 0.6947, 0.317], ["O", "2i", 0.0287, 0.0744, 0.8822], ["O", "2i", 0.207, 0.4294, 0.9535], ["O", "2i", 0.2301, 0.2968, 0.808], ["N", "2i", 0.1005, 0.1719, 0.085], ["F", "2i", 0.1888, 0.4654, 0.6436], ["F", "2i", 0.2607, 0.7415, 0.5616], ["F", "2i", 0.3851, 0.7245, 0.9829], ["F", "2i", 0.4016, 0.0092, 0.6864], ["F", "2i", 0.4688, 0.9965, 0.8954]], "relaxed_in": "r²SCAN+rVV10", "starting_structure": "a measured one from the Crystallography Open Database"}, "values": {"host_band_gap_eV": 3.54, "stable_charges": [1, 0, -1], "transition_levels": [{"charges": "+1/0", "above_valence_band_eV": 0.85, "below_conduction_band_eV": 2.68}, {"charges": "0/-1", "above_valence_band_eV": 2.01, "below_conduction_band_eV": 1.53}], "formation_energy_with_fermi_level_at_valence_band_top_eV": {"+1": 0.77, "0": 1.62, "-1": 3.63}, "formation_energy_with_fermi_level_in_mid_gap_eV": 1.62, "growth_for_these_energies": {"chemical_potentials_from_elements_at_0_K_eV": {"F": -2.82}, "in_equilibrium_with": ["the phases into which the crystal would decompose, in its place", "elemental C", "solid CO₂ from the Materials Project", "solid NH₄(HF)₃F from the Materials Project", "solid NH₄HF₂ from the Materials Project", "solid (H₃O)F from the Materials Project"]}, "unpaired_electrons": {"+1": 0, "0": 1, "-1": 0}, "capture_of_a_carrier": {"charge_before": -1, "captures": "hole", "zero_phonon_line_eV": 2.01, "relaxation_energy_eV": 0.49, "mean_phonon_energy_meV": null, "huang_rhys_factor": null, "classical_barrier_to_nonradiative_capture_eV": null, "emission_peak_if_radiative_eV": 1.52, "emission_width_at_300_K_eV": null}}, "ground_state": {"method": "r²SCAN+rVV10", "program": "our DFT code", "energy_above_hull_meV_per_atom": 299, "magnetic_order": "none"}, "notes_on_the_results": {"notes": ["Charges from +3 to −1 were calculated, in a supercell of 144 atoms whose images lie 10.6 Å apart. There, at one mean-value k-point, away from Γ, VASP relaxed a range of defect structures with PBEsol, and then, with r²SCAN+rVV10, the best at each charge that the defect held. A relaxation stops, often at its first step in the second functional, once it is predicted to gain under 4 meV more in the first or 8 meV in the second, and that gain is counted. One that runs out of steps may have up to 50 meV left. The size correction (after Kumagai and Oba) uses a static permittivity of 2.4 to 3.6 by axis. Of three sites it is on the one that is lowest at a charge of +1, by 0.07 and 1.82 eV in PBEsol. Its other charges were started only there, and on another site its levels may differ. Of the five sites that F has, only three were calculated.", "Aligned by the mean electrostatic potential, HSE06's valence-band top lies 0.36 eV below r²SCAN+rVV10's, and its conduction-band bottom 0.38 eV above r²SCAN+rVV10's, whose gap is 2.79 eV with the supercell's settings. Unless it is said below, a deep level stays put while those edges move, so its depth changes by that edge's shift.", "At a charge of +1, its nearest C (at first 1.32 Å away) moves about 0.5 Å outwards, and two C have formed a bond of 1.56 Å. At a charge of 0, with one unpaired electron and 66% of the atoms' spin on five C, its nearest C (at first 1.32 Å away) moves about 0.5 Å outwards, and two C have formed a bond of 1.58 Å. At a charge of −1, its nearest C (at first 1.32 Å away) moves about 0.15 Å inwards.", "By these energies the crystal can't form from F₂, H₂, N₂ and O₂ at 1000 K and 1 bar (−1.09 eV for F, −0.71 eV for H, −1.03 eV for N and −1.10 eV for O), so, of the growths that its competing phases allow, the one that needs the least of those gases is taken, whether or not it is the best. These energies put the crystal 299 meV per atom above its competing phases of other formulas, so it is taken as level with them, which narrows the chemical potentials' range or fixes them.", "At a charge of −1 the defect can capture a hole from the valence-band top, which frees 2.01 eV. The atoms then move, and give 0.49 eV to phonons, so the emission peaks at 1.52 eV. Of that relaxation, 0.09 eV is the correction for the cell's size, mostly for the ions' polarisation beyond it. The motion and its forces are only those within the cell. By the forces that set off that motion, the phonons' mean energy is 127 meV. That makes the band 0.59 eV wide at half its height in the cold, and 0.59 eV at 300 K. The classical barrier to capture and the Huang–Rhys factor are too sensitive to the small forces that were left on the initial structure to be given. The atoms can also come to rest in another structure, as the check of that charge shows. Any error in HSE06's gap passes into these energies. One pair of parabolas doesn't describe a move with two such ends, so the phonons' energy, the Huang–Rhys factor, the width and the barrier can't be trusted. The hole is taken from its band's edge, though by this method it first traps itself in this crystal, by perhaps 0.19 eV, which would lower the zero-phonon line by as much. In our tests in GaN, this method's emission peaks were 0.15 to 0.9 eV too low.", "Its structures include those of a second search, for the crystal's doping limits, which chooses its own starting structures and charges. As a check on the capture, its final charge was relaxed in r²SCAN+rVV10 from the initial charge's structure. It ended in another structure, 0.02 eV below the state that is counted. The values leave that gain out.", "No growth is in equilibrium with so unstable a crystal. Its own atoms' chemical potentials are on average 0.30 eV higher than those that are used, and one element's may be many times that, which would shift the formation energies, but not the levels.", "HSE06 often makes so wide a gap too narrow, by a few tenths of an eV or, in the widest, by over 2 eV, so levels may lie further from one edge or both than is given, and one just inside the true gap may be missed. The edges' error also passes into the formation energies of charged states, and of those with a shallow or localised carrier.", "The remaining notes are on the crystal's structure and ground state.", "Its volume ends 6% smaller than in the measured structure from which it began. The calculation leaves out thermal and zero-point expansion."]}, "run_times": {"this_property": ["Our DFT code, r²SCAN single point, 2 runs (72 atoms): 9 s (18 k-points) and 39 s (72 k-points) on 16 vCPUs (Intel Xeon).", "Our DFT code, r²SCAN single point with band energies, 4 runs (72 atoms): from 25 s (18 k-points, bands at 45 k-points) to 77 s (18 k-points, bands at 95 k-points) on 16 vCPUs (Intel Xeon), summing to 3.1 min.", "Our DFT code, HSE06 single point with band energies (72 atoms, 12 k-points, bands at 2 k-points): 4.4 min on 32 vCPUs (Intel Xeon).", "Our DFT code, r²SCAN DFPT Γ-point phonons, permittivity and Born charges with their ground state (72 atoms, 24 k-points, further k-points of its own for the field's response): 5.8 min on 16 vCPUs (Intel Xeon).", "pydefect, finite-size charge corrections, 21 runs: 2 to 4 s each on 4 vCPUs, summing to 55 s.", "A calculation may also rest on runs that weren't added for it.", "Its runs, timed or not, include those on the perfect crystal, and any on an element, but not those behind its hull of competing phases."]}}